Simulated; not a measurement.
{"formula": "Ni3Si0.25Fe0.75", "space_group": "Pm-3m", "property": "random alloy", "of": {"alloy": "Ni3Si1-xFex", "x": 0.75}, "method": {"name": "r²SCAN on a special quasirandom cell of 64 atoms, at 0 K and without the entropy of mixing", "program": "The DFT code, and icet 4.0 for the arrangement", "known_error": "We have no test on such alloys, and in our tests on eight alloys of two metals, the mixing energy missed the measured or fitted one by 17 meV per atom on average, and by 48 in Cu–Au."}, "notes": ["In our tests on metals, r²SCAN made strong magnets' moments 14% too large on average, and gave moments to many that have no magnetic order, which can also shift a mixing energy.", "The cell holds only 4 Si atoms, so it is a rough stand-in for a random alloy.", "The distances are means over each shared site's 12 nearest atoms.", "r²SCAN puts the magnetic metals Cr, Fe and Co too low in energy beside many of their compounds, so one that has been made can seem unstable, most of all where that element is among its competing phases. In our tests, the formation energies of CoSb, Co₂P, Zr₂Co, HfCo₂, FeGe, FeSi and Cr₃Si lay about 0.1 to 0.2 eV per atom above measured ones, but those of Pt's alloys with Cr or Fe (CrPt₃, FePt, FePt₃ and Fe₃Pt) lay about as far below."], "caution": "Some of these results are doubtful; see the notes after them.", "structure": {"cell": {"a": 3.504}, "sites": [["Ni", "3c", 0, 0.5, 0.5], [{"Si": 0.25, "Fe": 0.75}, "1a", 0, 0, 0]], "relaxed_in": "r²SCAN", "starting_structure": "one between the relaxed Ni3Si and FeNi3, both begun in the structure of Ni3Si, which is a calculated one from the Materials Project"}, "values": {"mixing_energy_meV_per_atom": 14.3, "interaction_parameter_eV_per_shared_site": 0.305, "formation_energy_eV_per_atom": -0.193, "net_spin_moment_μB_per_atom": 1.06, "mean_sizes_of_spin_moments_in_atomic_spheres_μB": {"Ni": 0.7, "Fe": 3.21}, "density_g_per_cm3": 8.68, "volume_Å3_per_atom": 10.76, "volume_above_vegards_law_percent": 0.2, "mean_nearest_neighbour_distances_Å": {"Ni–Si": 2.47, "Ni–Fe": 2.48}}, "ground_state": {"method": "r²SCAN", "program": "dft", "energy_above_hull_meV_per_atom": 14}, "notes_on_the_results": {"notes": ["The mixing energy takes the end members on the cell's own k-points, and would be 13.7 meV per atom with them on their usual meshes. In our tests on small cells of metals, the k-points left errors of up to 4 meV per atom in the mixing energy.", "The cell's spins were started in the ferromagnetic order that was found for FeNi3. No other start was tried, so a lower state may exist, and a real alloy's spins may be disordered. The mixing energy is taken from each end member's own lowest state, which for Ni3Si has no moments.", "The structure is the supercell's average, in Ni3Si's symmetry, and the atoms lie up to 0.03 Å from its sites. A learned potential took the relaxation's first steps, and DFT finished it.", "The formation energy is relative to ferromagnetic fcc Ni, ferromagnetic bcc Fe and diamond Si.", "Another structure of this formula, one from Alexandria in space group P4/mmm, lies 3 meV per atom below the crystal, which counts as a tie, and has nearly the same volume."]}, "run_times": {"this_property": ["r²SCAN single point, 5 runs (4 atoms): from 2 s (256 k-points, spin-polarised) to 8 s (686 k-points, spin-polarised, light settings) on 4 vCPUs, summing to 24 s.", "r²SCAN relaxation, 2 runs (4 atoms, 5 steps): 9 s (5,324 k-points) and 12 s (864 k-points, spin-polarised) on 4 vCPUs.", "r²SCAN single point with band energies (4 atoms, 11×11×11 k-mesh, bands at 190 k-points): 6 s on 4 vCPUs (AMD EPYC 9R45).", "The learned potential PET-OMat, first guess at the structure, which DFT may not use (4 atoms): 6 s on 4 vCPUs (AMD EPYC).", "r²SCAN single point, 12 runs: from 3 s (4 atoms, 256 k-points, spin-polarised) to 28 s (8 atoms, 980 k-points, spin-polarised) on 4 vCPUs (Intel Xeon), summing to 2.1 min.", "r²SCAN single point (64 atoms, 5×5×5 k-mesh, spin-polarised): 11 min on 16 vCPUs (Intel Xeon).", "r²SCAN relaxation (4 atoms, 864 k-points, spin-polarised, 4 steps): 6 s on 4 vCPUs (Intel Xeon).", "r²SCAN relaxation, 3 runs (spin-polarised): from 6 s (4 atoms, 5,324 k-points, 5 steps) to 9.4 min (64 atoms, 4×4×4 k-mesh, 5 steps) on 16 vCPUs, summing to 9.6 min.", "r²SCAN single point with band energies (4 atoms, 5,324 k-points, bands at 176 k-points, spin-polarised): 21 s on 4 vCPUs (Intel Xeon).", "The learned potential PET-OMat, relaxations of the shaken end members, with the choice of their supercell (64 atoms): 21 s on 4 vCPUs (AMD EPYC).", "icet and the learned potential PET-OMat, search for a special quasirandom structure, and its relaxation to start DFT from (64 atoms): 11 s on 4 vCPUs (AMD EPYC).", "Together these used 5.9 vCPU-hours.", "Its runs, timed or not, include those on its pure end members."]}}